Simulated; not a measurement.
{"formula": "Sc2FePd9", "space_group": "P4/mmm", "property": "magnetic ground state among collinear orders", "method": {"name": "r²SCAN", "program": "dft", "known_error": "On metals of V to Ni other than oxides and halides in our tests, it told rightly whether a magnet has a net moment or is an antiferromagnet in 82 of 96, made strong magnets' net moments 14% too large on average, and gave moments to 13 of 22 that have no magnetic order. Its competing phases and elements may have used any of our builds. Put on one zero, their energies agreed within 0.13 meV per atom in nine of ten, but about one magnetic run in fifty ended in another state."}, "notes": ["The moments are spins alone, and a site's is that within a sphere whose radius is about 0.4 of its atom's shortest bond.", "A label such as Pd1 counts that element's sites, in the structure's order.", "Moments that are too large can reverse the polarisation's sign, as they do in iron.", "r²SCAN puts the magnetic metals Cr, Fe and Co too low in energy beside many of their compounds, so one that has been made can seem unstable, most of all where that element is among its competing phases.", "In our tests r²SCAN made most magnetic metals' net moments too large, a few by over half. A weak moment can be several times too large, and even a large one may not be real."], "caution": "Some of these results are doubtful; see the notes after them.", "values": {"magnetic_order": "ferromagnetic", "kind_of_order_is_decided_in_this_method": false, "net_moment_μB_per_formula_unit": 4.49, "magnetisation_T": 0.29, "site_moments_μB": {"Sc": -0.03, "Fe": 3.6, "Pd1": 0.27, "Pd3": 0.05, "Pd4": 0.2}, "spin_polarisation_at_fermi_level_percent": -22, "list_of_orders": [{"order": "spins opposed in none of the Fe–Fe pairs at 3.94 Å and all at 11.81 Å", "energy_meV_per_magnetic_atom": -1.5}, {"order": "parallel spins", "energy_meV_per_magnetic_atom": 0}, {"order": "spins opposed in 1/4 of the Fe–Fe pairs at 3.94 Å and none at 11.81 Å", "energy_meV_per_magnetic_atom": 34}, {"order": "spins opposed in half of the Fe–Fe pairs at 3.94 Å and none at 11.81 Å", "energy_meV_per_magnetic_atom": 34}, {"order": "spins opposed in all of the Fe–Fe pairs at 3.94 Å and none at 11.81 Å", "energy_meV_per_magnetic_atom": 73}]}, "structure": {"cell": {"a": 3.938, "c": 11.81}, "sites": [["Sc", "2g", 0, 0, 0.3302], ["Fe", "1a", 0, 0, 0], ["Pd", "1c", 0.5, 0.5, 0], ["Pd", "2e", 0, 0.5, 0.5], ["Pd", "2h", 0.5, 0.5, 0.3302], ["Pd", "4i", 0, 0.5, 0.159]], "relaxed_in": "r²SCAN", "starting_structure": "a calculated one from the Alexandria database"}, "ground_state": {"method": "r²SCAN", "program": "dft", "energy_above_hull_meV_per_atom": 10}, "notes_on_the_results": {"notes": ["By their coarse meshes of k-points, the list's energies can be several meV off.", "The polarisation is averaged over about 0.1 eV, and is negative since it favours the minority spin.", "The magnetic order is undecided, since the lowest states are too close to rank with confidence. One of them has opposed spins and no net moment, and the values are for another.", "This is the lowest state found from eight collinear starts. The list's distances and energies, per Fe, are from rougher runs with fewer k-points, on the structure relaxed from parallel spins. With the full k-points, and relaxed only where that promised a gain, the best other state lies 0.7 meV per Fe higher. The list leaves out further states, from +36 up."]}}